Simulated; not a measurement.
{"formula": "BaCu2Ga3", "space_group": "P6/mmm", "property": "optical response and colour of a metal", "method": {"name": "r²SCAN", "program": "dft", "known_error": "In our tests on 21 metals, its reflectance near 633 nm missed the measured one by 4 percentage points in the median, but by 19 to 28 in copper, TiN and AuAl₂, and in an earlier test by 38 in VN."}, "notes": ["The spectrum is that of independent particles, without local fields or spin–orbit coupling. The free electrons' damping isn't calculated, but taken as 0.1 eV. The transitions between bands are smeared by 0.1 eV, and their lifetimes, which would smooth peaks and dips, are left out.", "A reflectance is a flat surface's at normal incidence, and the colour is that of its mirror reflection in daylight. They and ε are means over polarisations. The film is free-standing and has that mean ε, and the sunlight is AM1.5G. The sphere is far smaller than the wavelength, and a value for a range is a mean over photon energy.", "r²SCAN puts the filled d bands of Cu too high, so any transitions from them begin too low, in a true metal by some tenths of an eV.", "The lowest plasmon is taken as the first energy at which ε₁ rises through zero with an ε₂ under 2, or under 5 if that zero is sharp. The strongest peak of energy loss can lie far higher. Over 8 eV ε₁ often grazes zero, so the plasmon can be many eV wide, and another zero could have counted. Its energy hasn't been tested against measurement."], "caution": "The crystal's structure or ground state is in some doubt; see the notes after the results.", "values": {"unscreened_plasma_energy_of_free_electrons_eV": 5.69, "least_unscreened_plasma_energy_over_polarisations_eV": 5.58, "polarisation_of_plasmon_and_onset": "none, as they are those of the mean ε", "lowest_plasmon_eV": 12.33, "interband_onset_eV": null, "reflectance_percent": {"450 nm": 52, "550 nm": 65, "633 nm": 69, "650 nm": 70}, "permittivity_at_633_nm": {"ε1": -14, "ε2": 19}, "interband_ε2": {"0.5 eV": 22, "0.75 eV": 22, "1 eV": 39, "1.25 eV": 47, "1.5 eV": 31, "2 eV": 18, "3 eV": 9.8, "5 eV": 6.8}, "plasmonic_quality_−ε1/ε2_at_633_nm": 0.72, "colour_CIELAB": {"L*": 85, "a*": -1, "b*": 10, "C*": 10}, "sunlight_absorbed_by_an_opaque_piece_percent": 33, "daylight_through_a_10_nm_film_percent": 26, "width_of_hyperbolic_range_eV": 0.0, "absorption_of_a_small_sphere_in_water_um2_per_um3": {"400 to 700 nm": 19, "700 to 1350 nm": 3.7}, "mean_interband_ε2_from_800_to_2500_nm": 33}, "structure": {"cell": {"a": 5.615, "c": 4.135}, "sites": [["Ba", "1a", 0, 0, 0], ["Cu", "2c", "1/3", "2/3", 0], ["Ga", "3g", 0.5, 0, 0.5]], "relaxed_in": "r²SCAN", "starting_structure": "a calculated one from the Alexandria database"}, "ground_state": {"method": "r²SCAN", "program": "dft", "energy_above_hull_meV_per_atom": 96, "magnetic_order": "none"}, "notes_on_the_results": {"notes": ["The free electrons' plasma energy is 5.69 eV (5.6 across c and 5.9 along c). The mean ε₁ first rises through zero at 0.94 eV, but with an ε₂ of 38 that is too damped to count as a plasmon. The lowest zero that is sharp, or has little loss, is the plasmon at 12.33 eV.", "Up to 8 eV, the mean ε₂ of the transitions between bands has a local peak of 50 at 1.2 eV. It is already over 1 at 0.3 eV, the lowest energy that is looked at, so no onset is given. A clear window, in which it stays under 1 just above the plasmon, is looked for only where the plasmon lies under 5 eV.", "The absorption of a small sphere of it in water has no strong, clear peak between 0.5 and 5 eV, but rises to 77 μm² per μm³ by 5 eV. The sphere's plasmon needs ε₁ near −3.5 and a small ε₂.", "From 2.71 eV to 3.27 eV, ε₁ is negative for one polarisation and positive for another, and that is the widest of several such stretches. But to count as hyperbolic it has to be larger in size than ε₂ in both, and no such range is 0.05 eV wide. Within that stretch it comes nearest at 2.80 eV, where ε is −7.3 + 11i across c and 2.1 + 8.4i along c.", "The remaining notes are on the crystal's structure and ground state.", "The crystal lies 96 meV per atom above another structure of this formula, one from OQMD in space group Cmcm."]}, "run_times": {"this_property": ["r²SCAN single point with independent-particle optics (6 atoms, 704 k-points, 85 bands, k·p interpolation between the k-points): 79 s on 4 vCPUs (Intel Xeon)."]}}